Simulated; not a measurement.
{"formula": "Au3SnSb", "space_group": "P2_1/m", "property": "Bader charges", "method": {"name": "r²SCAN+rVV10, with Bader's analysis of the density", "program": "our DFT code", "known_error": "In our tests on over 100 crystals, our DFT code's and VASP's mean charges of an element differed by 0.01 e in the median, and by about 0.3 e at most, in perchlorates, where our DFT code's match a calculation with all the electrons."}, "notes": ["Sites are numbered by element in the order of the structure's list, and are given only where an element's atoms differ by 0.05 e or more.", "A Bader charge is not an oxidation state: in a salt it's usually smaller, and in an alloy it also counts how the atoms share the space.", "Our own script averages the atoms' charges, and gives any maximum of the density on a bond between two like atoms of a non-metal or metalloid to those atoms.", "Electrons between the atoms, as in an electride, count as an atom's unless the density has a maximum there.", "The values leave out spin–orbit coupling."], "structure": {"cell": {"a": 4.827, "b": 7.226, "c": 7.088, "beta": 104.93}, "sites": [["Au", "2e", 0.1083, 0.25, 0.4586], ["Au", "4f", 0.2656, 0.0553, 0.1513], ["Sn", "2e", 0.724, 0.25, 0.0844], ["Sb", "2e", 0.6772, 0.25, 0.6263]], "relaxed_in": "r²SCAN+rVV10", "starting_structure": "a calculated one from the Alexandria database"}, "values": {"mean_charges_e": {"Au": -0.47, "Sn": 0.87, "Sb": 0.54}, "charges_of_unlike_sites_e": {"Au1": -0.41, "Au2": -0.5}, "mean_basin_volumes_Å3": {"Au": 25.0, "Sn": 19.5, "Sb": 24.8}}, "ground_state": {"method": "r²SCAN+rVV10", "program": "our DFT code", "energy_above_hull_meV_per_atom": 83, "magnetic_order": "none"}, "run_times": {"this_property": ["Our DFT code, r²SCAN+rVV10 single point with Bader charges (10 atoms, 384 k-points): 11 s on 16 vCPUs (AMD EPYC)."]}}